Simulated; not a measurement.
{"formula": "WRu3", "space_group": "P-6m2", "property": "vacancy", "of": {"defect": "Ru vacancy", "site": ["Ru", "1b", 0, 0, 0.5], "charge": 0}, "method": {"name": "r²SCAN supercell, relaxed in a fixed cell", "program": "dft", "known_error": "In 25 pure metals the vacancy's energy was 0.3 eV from the measured one on average and up to 1.1 eV off; no alloy or metallic compound was checked, and of magnetic compounds only two oxides, whose O vacancies were 0.3 and 0.9 eV too high."}, "notes": ["It is in a supercell of 48 atoms that repeats every 9.5 Å.", "In the compound the chemical potential of Ru is at most its element's, and wherever it is lower, the vacancy costs less by as much.", "An element's sites are numbered in the order in which the structure lists them.", "The values leave out spin–orbit coupling."], "caution": "The crystal's structure or ground state is in some doubt; see the notes after the results.", "structure": {"cell": {"a": 2.737, "c": 8.707}, "sites": [["W", "1a", 0, 0, 0], ["Ru", "1b", 0, 0, 0.5], ["Ru", "2h", "1/3", "2/3", 0.2563]], "relaxed_in": "r²SCAN", "starting_structure": "an ordered model of a disordered alloy, made by putting other elements into a structure from the Materials Project or the Crystallography Open Database and relaxing it with the learned potential PET-OMat"}, "values": {"formation_energy_with_its_atom_put_in_its_element_eV": 2.7, "the_same_with_no_atom_moved_eV": 2.86, "element_as": "hcp Ru (space group P6_3/mmc)", "change_of_net_moment_muB": 0.0}, "ground_state": {"method": "r²SCAN", "program": "dft", "energy_above_hull_meV_per_atom": 131, "magnetic_order": "none"}, "notes_on_the_results": {"notes": ["Of the sites that DFT relaxed, the cheapest is Ru1.", "Relaxing moves the nearest atoms: 12 Ru by 0.02 Å inwards on average.", "A learned potential (PET-OMat) gave DFT its first guesses, and found no other low minimum by pushing the atoms around this vacancy. Also relaxed: Ru2, 0.16 eV higher (its largest move is Ru's 0.06 Å). That comparison is only on the relaxation's coarser k-points.", "The remaining notes are on the crystal's structure and ground state.", "The crystal lies 131 meV per atom above another structure of this formula, one from the Materials Project in space group P6_3/mmc."]}, "run_times": {"this_property": ["The learned potential PET-OMat, relaxations of a supercell with a vacancy (47 atoms, 2 defect positions): 25 s on 16 vCPUs (AMD EPYC).", "r²SCAN relaxation in a fixed cell, 3 runs (25 k-points): from 31 s (47 atoms, 6 steps) to 35 s (48 atoms, 4 steps) on 16 vCPUs (AMD EPYC), summing to 1.7 min.", "r²SCAN single point, 6 runs (47 atoms): from 24 s (25 k-points) to 1.9 min (6×6×6 k-mesh) on 16 vCPUs (AMD EPYC), summing to 5.6 min.", "r²SCAN single point, 3 runs: from 6 s (4 atoms, 300 k-points) to 55 s (47 atoms, 25 k-points) on 4 vCPUs (AMD EPYC), summing to 77 s.", "Together these used 2.1 vCPU-hours.", "Its runs, timed or not, include those on the perfect crystal, but not any shared ones behind its element's energy."]}}